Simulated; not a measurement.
{"material": "amorphous SiO₂/largely crystalline HfO₂ with an oxide layer of 50% Ba and 50% Mg, at 10.9×10¹⁴ cations/cm²", "family": "thinner and thicker dipole layers between amorphous silica and largely crystalline hafnia", "design": {"dopant": "Ba", "codopant": "Mg", "share": 50, "cations": 12}, "added_cations_1e14_per_cm2": {"Ba": 5.44, "Mg": 5.44}, "method": "Learned potentials made this structure. NEP89 quenched the two films, and PET-MAD relaxed them, and then, with every mass set to 25 u, melted the middle of the stack at 5000 K, held it at 3200 K for 4.5 ps, cooled it to 1400 K in 9 ps and then to 100 K, and relaxed it. r²SCAN at 500 eV (PAW, Γ point, dipole correction) then relaxed it for up to 12 steps, towards 0.12 eV/Å. Atoms tagged 0 stayed where the potentials put them, and those tagged 2 moved as one body. The undoped stacks' and crystalline oxides' values were calculated beforehand in the DFT code, with the same PAW files. A threshold shift is the vacuum step of a blank, which is the same stack with a layer of HfO₂, less this stack's. The blank's layer has as many cations as this one. What HSE06 adds to the blank is taken from a blank with eight. No cell was tested for whether bonds still join the silica to the hafnia.", "check_against_measurements": "At this dose the method failed its check. With La, Al and Y, mean shifts from the blank were 0.37 V off, where predicting no shift gives 0.29, though the three came out in the measured order. From the stack with no layer, which wasn't the check's zero, they were 0.20 V off. The measured values were interpolated or scaled from other doses, and the other elements and quantities are unchecked at this one. No measured shift was compared for Ba. Measured with Mg alone, in other stacks: −0.2 V (Ritzenthaler et al., ICICDT 2015) and −0.5 V (Sato et al., VLSI Symposium 2008), both at unknown doses.", "limits": "There is no silicon channel, gate metal or fixed charge, and the layer was put at the interface by hand. The potentials have no explicit long-range electrostatics. PET-MAD's energies favour large dipoles more than r²SCAN's do, so it probably exaggerates differences between layers. The slab's free faces can set its gap. The melt's height is fixed by an assumed volume for each oxide, which the added thickness mostly repeats.", "note": "This is one small glass. Its step scatters from glass to glass by 0.6 to 1.2 V, depending on the layer, so only the mean of many is a prediction. A state's shares are as the DFT code divides it among the atoms, and another division would give other shares.", "zero_of_the_shifts": "The blank only adds HfO₂ to HfO₂, which should shift nothing, yet its vacuum step lies 0.41 ± 0.05 V from that of the stack with no layer, for an unknown cause. So the zero of these shifts is unsure by about that much, and those from the blank were mostly more negative than the measured ones.", "threshold_shift_of_all_cells_V": {"mean": -1.386, "standard_error": 0.094, "cells": 127, "mean_from_the_stack_with_no_layer": -0.976}, "r2SCAN": {"vacuum_step_hafnia_less_silica_eV": -0.278, "slab_gap_eV": 3.986, "highest_filled_state_shares": {"O": 0.94, "Si": 0.0, "Hf": 0.03, "Ba": 0.02, "Mg": 0.01}, "lowest_empty_state_shares": {"O": 0.66, "Si": 0.18, "Hf": 0.02, "Ba": 0.1, "Mg": 0.04}, "threshold_shift_V": -0.979, "largest_force_left_eV_per_angstrom": 0.09, "dopants": {"Ba": {"effective_coordination_number": 5.81, "oxygen_bond_angstrom": 2.727, "share_of_its_oxygens_on_Si": 0.33, "share_of_its_oxygens_on_Hf": 0.79}, "Mg": {"effective_coordination_number": 4.07, "oxygen_bond_angstrom": 2.025, "share_of_its_oxygens_on_Si": 0.33, "share_of_its_oxygens_on_Hf": 0.71}}, "Si_O_Si_bridges": 42, "oxygens_on_one_Si": 12, "O_O_bonds": 0}, "HSE06_on_that_structure": {"vacuum_step_hafnia_less_silica_eV": -0.401, "slab_gap_eV": 4.958}, "structure_from_the_learned_potentials": {"cell_angstrom": [10.5, 10.5, 30.0], "elements": "O Si Si O O Si Si O O Si O O Si O O O O O Si O O O O O O O O O Si O O Si O O O Si Si O O O Si O O O Si O O Si O O Si Si Si O Si O O O O Si O O Si Si Si O Si Si O O O O Hf Hf O Hf Hf O O O Hf Hf O O O O O O O O O O Hf O O O Hf Hf Hf O O O O O O Hf O Hf O O O O O O O O O Hf Hf Hf O O O Hf O O O Hf O O Hf Hf Hf O O Hf O O Hf O O Hf O Hf Ba Mg O Mg O Ba O Ba O O O O Mg Ba O Mg Mg Ba Mg O O Ba O O", "tags": "100010111110100100110000101010101110111100001000010111000110101000100110121112112212122212122221121221112221121211222221211111121211212222111122111111111111111111111111", "positions_angstrom": [[9.932, 0.017, 9.918], [2.773, 7.508, 6.099], [5.548, 6.995, 6.903], [3.584, 1.217, 7.844], [2.25, 1.89, 9.878], [3.217, 6.475, 8.61], [0.023, 5.151, 10.646], [4.294, 4.316, 12.827], [4.211, 10.471, 10.074], [5.668, 0.079, 10.865], [8.542, 2.199, 9.514], [2.497, 7.604, 7.699], [1.599, 2.614, 11.17], [8.548, 8.969, 5.941], [0.393, 4.509, 6.678], [1.355, 7.949, 15.279], [6.854, 7.806, 7.415], [10.115, 5.268, 9.041], [3.67, 1.326, 9.411], [4.703, 8.394, 13.891], [9.142, 8.653, 8.512], [6.147, 5.694, 6.142], [2.276, 0.732, 5.712], [8.913, 0.657, 7.479], [1.34, 4.215, 10.885], [10.33, 0.14, 5.334], [0.096, 2.085, 11.301], [8.212, 4.478, 7.385], [10.15, 1.292, 15.759], [4.796, 1.503, 5.562], [9.259, 4.704, 11.525], [2.027, 4.667, 6.632], [2.921, 6.861, 10.111], [0.032, 10.261, 15.31], [4.883, 2.329, 9.821], [0.05, 9.358, 8.932], [5.293, 3.838, 9.56], [5.537, 1.071, 12.159], [5.651, 9.046, 11.514], [2.852, 8.212, 12.13], [6.69, 4.342, 6.842], [7.545, 0.778, 5.218], [4.416, 7.71, 5.947], [2.776, 3.269, 6.222], [10.421, 8.66, 15.648], [5.593, 3.934, 7.985], [2.401, 5.958, 5.664], [9.656, 5.201, 7.494], [9.346, 6.672, 6.883], [8.319, 1.283, 11.931], [8.824, 0.057, 5.946], [4.914, 5.064, 11.61], [1.812, 7.631, 10.946], [1.077, 8.677, 9.978], [1.202, 10.078, 6.039], [2.55, 5.073, 8.12], [4.798, 6.534, 8.264], [0.599, 6.59, 11.367], [4.136, 4.796, 10.165], [6.364, 1.635, 5.975], [6.307, 4.288, 10.83], [6.475, 1.238, 7.557], [9.349, 1.281, 10.722], [3.366, 1.736, 6.329], [7.773, 1.135, 8.541], [0.888, 9.844, 7.63], [4.587, 8.094, 12.332], [8.456, 7.984, 7.207], [6.737, 3.186, 5.73], [5.197, 6.621, 11.912], [6.923, 0.239, 9.763], [1.851, 8.677, 5.446], [3.266, 3.912, 19.576], [4.613, 2.19, 24.356], [3.056, 3.348, 17.642], [0.882, 1.196, 20.752], [4.583, 9.572, 17.407], [2.862, 1.042, 24.78], [9.474, 2.112, 20.646], [6.915, 7.43, 20.49], [2.86, 10.108, 23.253], [6.365, 10.106, 23.251], [9.958, 10.028, 21.12], [4.613, 3.443, 22.774], [7.133, 3.875, 13.543], [6.365, 8.734, 24.721], [9.863, 8.732, 24.732], [8.124, 8.695, 22.77], [1.041, 2.102, 16.027], [2.861, 6.294, 24.781], [0.916, 0.302, 19.011], [4.613, 0.719, 22.965], [9.86, 4.853, 23.257], [8.112, 5.971, 22.961], [6.364, 1.041, 24.779], [4.689, 2.657, 20.109], [8.139, 5.927, 20.549], [4.612, 7.441, 24.353], [1.874, 6.984, 17.338], [1.105, 8.695, 22.77], [8.115, 3.445, 22.772], [3.368, 10.259, 15.872], [6.507, 0.441, 21.119], [7.209, 2.229, 18.987], [1.112, 0.722, 22.964], [2.859, 4.854, 23.259], [4.611, 5.968, 22.966], [7.597, 2.292, 21.004], [6.812, 4.343, 20.976], [6.364, 3.483, 24.727], [6.451, 9.606, 16.777], [8.115, 0.722, 22.961], [2.621, 5.637, 16.149], [9.661, 7.397, 20.226], [1.112, 3.444, 22.777], [2.858, 8.734, 24.721], [6.362, 6.293, 24.78], [8.115, 2.189, 24.355], [6.362, 4.855, 23.256], [10.395, 9.139, 19.253], [4.614, 8.693, 22.77], [4.635, 5.182, 18.758], [8.08, 5.181, 18.75], [7.531, 0.66, 17.73], [1.312, 5.51, 18.728], [6.911, 1.672, 16.119], [9.946, 5.017, 21.136], [8.114, 7.441, 24.352], [3.635, 7.836, 17.478], [9.858, 3.481, 24.731], [2.983, 1.706, 16.512], [7.556, 3.522, 15.396], [1.109, 7.442, 24.354], [2.715, 5.295, 21.082], [9.859, 6.289, 24.782], [9.863, 10.103, 23.255], [9.862, 1.038, 24.782], [1.11, 5.97, 22.966], [4.53, 0.689, 20.24], [10.477, 8.233, 17.273], [8.42, 9.633, 18.839], [0.954, 6.3, 20.555], [2.862, 3.484, 24.732], [1.112, 2.188, 24.359], [4.428, 7.29, 20.372], [6.337, 4.109, 18.714], [1.619, 2.818, 19.975], [7.825, 3.259, 11.836], [4.009, 0.869, 18.167], [10.164, 3.507, 18.352], [1.615, 7.926, 19.481], [7.649, 6.968, 17.048], [8.866, 4.996, 15.6], [6.198, 4.471, 16.591], [3.809, 2.609, 15.038], [2.813, 0.195, 21.124], [4.282, 2.373, 13.111], [7.214, 0.101, 14.037], [9.38, 1.149, 17.192], [4.25, 4.705, 16.785], [2.98, 8.813, 14.642], [8.31, 6.234, 13.346], [7.851, 9.135, 20.688], [9.068, 8.14, 14.964], [9.198, 2.107, 14.771], [1.719, 4.227, 14.214], [2.422, 2.335, 12.492], [5.155, 9.5, 19.342]]}, "structure_after_r2SCAN": {"cell_angstrom": [10.5, 10.5, 30.0], "elements": "O Si Si O O Si Si O O Si O O Si O O O O O Si O O O O O O O O O Si O O Si O O O Si Si O O O Si O O O Si O O Si O O Si Si Si O Si O O O O Si O O Si Si Si O Si Si O O O O Hf Hf O Hf Hf O O O Hf Hf O O O O O O O O O O Hf O O O Hf Hf Hf O O O O O O Hf O Hf O O O O O O O O O Hf Hf Hf O O O Hf O O O Hf O O Hf Hf Hf O O Hf O O Hf O O Hf O Hf Ba Mg O Mg O Ba O Ba O O O O Mg Ba O Mg Mg Ba Mg O O Ba O O", "tags": "100010111110100100110000101010101110111100001000010111000110101000100110121112112212122212122221121221112221121211222221211111121211212222111122111111111111111111111111", "positions_angstrom": [[9.939, 0.022, 9.905], [2.773, 7.508, 6.099], [5.548, 6.995, 6.903], [3.584, 1.217, 7.844], [2.276, 1.895, 9.869], [3.217, 6.475, 8.61], [0.065, 5.163, 10.633], [4.319, 4.351, 12.796], [4.235, 10.462, 10.044], [5.695, 0.077, 10.833], [8.569, 2.214, 9.472], [2.497, 7.604, 7.699], [1.637, 2.633, 11.159], [8.548, 8.969, 5.941], [0.393, 4.509, 6.678], [1.479, 7.939, 15.025], [6.854, 7.806, 7.415], [10.115, 5.268, 9.041], [3.69, 1.325, 9.41], [4.843, 8.384, 13.808], [9.142, 8.653, 8.512], [6.147, 5.694, 6.142], [2.276, 0.732, 5.712], [8.913, 0.657, 7.479], [1.379, 4.23, 10.853], [10.33, 0.14, 5.334], [0.131, 2.106, 11.261], [8.212, 4.478, 7.385], [10.357, 1.329, 15.535], [4.796, 1.503, 5.562], [9.3, 4.722, 11.494], [2.027, 4.667, 6.632], [2.922, 6.856, 10.105], [0.266, 10.31, 15.05], [4.908, 2.318, 9.816], [0.05, 9.358, 8.932], [5.305, 3.829, 9.555], [5.558, 1.049, 12.127], [5.721, 9.034, 11.422], [2.928, 8.24, 12.087], [6.69, 4.342, 6.842], [7.545, 0.778, 5.218], [4.416, 7.71, 5.947], [2.776, 3.269, 6.222], [10.591, 8.718, 15.419], [5.593, 3.934, 7.985], [2.401, 5.958, 5.664], [9.656, 5.201, 7.494], [9.346, 6.672, 6.883], [8.341, 1.319, 11.879], [8.824, 0.057, 5.946], [4.955, 5.071, 11.579], [1.843, 7.653, 10.948], [1.088, 8.688, 9.977], [1.202, 10.078, 6.039], [2.55, 5.073, 8.12], [4.798, 6.534, 8.264], [0.63, 6.604, 11.354], [4.15, 4.787, 10.147], [6.364, 1.635, 5.975], [6.337, 4.29, 10.79], [6.475, 1.238, 7.557], [9.382, 1.312, 10.686], [3.366, 1.736, 6.329], [7.773, 1.135, 8.541], [0.888, 9.844, 7.63], [4.669, 8.096, 12.258], [8.456, 7.984, 7.207], [6.737, 3.186, 5.73], [5.26, 6.631, 11.817], [6.952, 0.238, 9.736], [1.851, 8.677, 5.446], [3.551, 3.916, 19.414], [4.857, 2.238, 24.105], [3.202, 3.375, 17.517], [1.148, 1.216, 20.524], [4.785, 9.606, 17.18], [3.106, 1.09, 24.529], [9.716, 2.143, 20.418], [7.169, 7.446, 20.134], [3.104, 10.155, 23.002], [6.609, 10.154, 23.0], [10.208, 10.076, 20.87], [4.856, 3.491, 22.523], [7.184, 3.978, 13.444], [6.608, 8.781, 24.47], [10.107, 8.78, 24.481], [8.367, 8.743, 22.519], [1.227, 2.147, 15.857], [3.104, 6.342, 24.53], [1.158, 0.365, 18.754], [4.856, 0.766, 22.714], [10.104, 4.9, 23.006], [8.356, 6.019, 22.71], [6.607, 1.089, 24.528], [4.971, 2.646, 19.905], [8.392, 5.945, 20.3], [4.856, 7.488, 24.102], [2.053, 7.017, 17.117], [1.348, 8.742, 22.519], [8.359, 3.493, 22.522], [3.539, 10.324, 15.679], [6.766, 0.444, 20.863], [7.476, 2.276, 18.76], [1.355, 0.77, 22.713], [3.103, 4.902, 23.008], [4.855, 6.016, 22.716], [7.849, 2.316, 20.772], [7.052, 4.395, 20.73], [6.608, 3.53, 24.476], [6.652, 9.641, 16.541], [8.358, 0.769, 22.71], [2.799, 5.652, 15.958], [9.895, 7.462, 20.01], [1.355, 3.491, 22.526], [3.102, 8.782, 24.47], [6.606, 6.341, 24.529], [8.358, 2.236, 24.104], [6.606, 4.903, 23.005], [10.633, 9.192, 19.015], [4.857, 8.741, 22.519], [4.854, 5.196, 18.54], [8.369, 5.195, 18.51], [7.741, 0.692, 17.519], [1.457, 5.572, 18.488], [7.149, 1.704, 15.903], [10.192, 5.061, 20.892], [8.358, 7.488, 24.101], [3.816, 7.888, 17.176], [10.102, 3.528, 24.48], [3.152, 1.737, 16.395], [7.779, 3.588, 15.229], [1.353, 7.49, 24.103], [2.954, 5.346, 20.839], [10.103, 6.337, 24.531], [10.106, 10.15, 23.004], [10.106, 1.085, 24.531], [1.354, 6.017, 22.715], [4.785, 0.686, 20.023], [10.665, 8.3, 17.039], [8.647, 9.646, 18.589], [1.181, 6.349, 20.31], [3.106, 3.531, 24.481], [1.355, 2.236, 24.108], [4.669, 7.301, 20.14], [6.588, 4.159, 18.495], [1.874, 2.861, 19.819], [7.888, 3.299, 11.797], [4.278, 0.909, 17.968], [10.435, 3.501, 18.167], [1.852, 7.972, 19.217], [7.884, 7.101, 16.947], [9.094, 5.084, 15.322], [6.43, 4.496, 16.424], [4.012, 2.715, 15.001], [3.05, 0.21, 20.88], [4.344, 2.404, 13.086], [7.327, 0.046, 13.959], [9.58, 1.135, 16.954], [4.433, 4.644, 16.539], [3.118, 8.836, 14.531], [8.346, 6.355, 13.217], [8.108, 9.132, 20.442], [9.19, 8.258, 14.782], [9.436, 2.203, 14.564], [1.679, 4.288, 14.165], [2.468, 2.359, 12.472], [5.37, 9.494, 19.101]]}, "run_times": ["melt and quench of 2 cells with the learned potential PET-MAD, 64 runs (168 atoms): 2,081 to 5,093 s each on 4 vCPUs (AMD EPYC, Intel Xeon).", "r²SCAN relaxation, 127 runs (168 atoms): 87 to 958 s each on 16 vCPUs (AMD EPYC, Intel Xeon).", "HSE06 single point, 4 runs (168 atoms): 447 to 773 s each on 16 vCPUs (AMD EPYC, Intel Xeon)."]}